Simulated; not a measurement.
{"formula": "CaNi2Al", "space_group": "P6_3/mmc", "property": "orbital make-up of the electronic states", "method": {"name": "r²SCAN, with Löwdin's projections of the states", "program": "our DFT code", "known_error": "In our tests on 61 crystals, our DFT code and VASP agreed within 0.05 eV on a centre and 1 point on a share nine times in ten, but another choice of orbitals often changes a share by 10 to 60% of itself, and typically moves a centre by 0.1 eV, or by 0.3 for an early metal's d and 0.7 for a metal's p."}, "notes": ["Our DFT code projects the states on free atoms' orbitals, made orthogonal by Löwdin's method, and our own script averages over energy, so counts and shares are approximate.", "A shell's centre is the mean energy of the middle 80% of its filled states, over all its element's atoms, and its marks are the means around their 10% and 90% points. Its count includes its share of the bonds, so a formally empty shell has one too.", "Energies are from the Fermi level, and states are counted down to −12 eV, or −17 for Al 3p. A shell may have gaps between its marks, so its centre is a mean and needn't be a level. Weight in a distant band can pull a mark far out, and the centre too.", "Densities of states are of both spins, and are converged to about 5%, except beside narrow peaks and in dips. Those at the Fermi level are averaged over about 0.1 eV, so beside a steep edge they take in its tail.", "The rest of the states lies in shells that aren't named, such as most elements' outer s, or in no orbital, as between the atoms. Most metals' empty p shells aren't projected on, so their neighbours' counts and shares take in part of that weight.", "The empty d shell of Ca is projected on for the shares, and not for the counts.", "The d shell of Ca is wide enough to take in part of the neighbours' states, so its weight at the Fermi level can be too high."], "values": {"filled_shells": {"Ni 3d": {"electrons_per_atom": 9.0, "centre_eV": -1.76, "lower_mark_eV": -3.1, "upper_mark_eV": -0.7}, "Al 3p": {"electrons_per_atom": 2.7, "centre_eV": -2.8, "lower_mark_eV": -5.0, "upper_mark_eV": -0.6}}, "states_at_the_fermi_level_per_eV_per_atom": 0.58, "mean_states_per_eV_per_atom_in_ranges_from_the_fermi_level": {"−1.5 to 0 eV": 1.29, "−0.3 to 0 eV": 0.59, "0 to 0.3 eV": 0.59, "0 to 1.5 eV": 0.51}, "shares_at_the_fermi_level_percent": {"Ni 3d": 47, "Al 3p": 23, "Ca 3d": 11, "the rest": 19}, "states_at_the_fermi_level_per_eV_per_atom_of_its_element": {"Ca 3d": 0.25, "Ni 3d": 0.54, "Al 3p": 0.54}}, "structure": {"cell": {"a": 4.109, "c": 9.847}, "sites": [["Ca", "2c", "1/3", "2/3", 0.25], ["Ni", "4f", "1/3", "2/3", 0.5345], ["Al", "2a", 0, 0, 0]], "relaxed_in": "r²SCAN", "starting_structure": "a calculated one from the Alexandria database"}, "ground_state": {"method": "r²SCAN", "program": "our DFT code", "energy_above_hull_meV_per_atom": 41, "magnetic_order": "none"}, "notes_on_the_results": {"notes": ["Within 1.5 eV of the Fermi level the density of states, per eV and atom and averaged over about 0.1 eV, is highest (3.06) at −0.90 eV. It stays above half of that from −1.08 to −0.68 eV. Within 1.5 eV of the Fermi level it is lowest (0.42) at +1.15 eV."]}, "run_times": {"this_property": ["Our DFT code, r²SCAN single point with density of states, 2 runs (8 atoms, 400 k-points, 2,268-point k-mesh for the density of states): 31 to 33 s each on 4 vCPUs (AMD EPYC).", "Of these, the runs added for the analysis of the shells (methods run: r²SCAN) used 2.1 vCPU-minutes.", "Of these, the runs added for the analysis of the Fermi level (methods run: r²SCAN) used 2.2 vCPU-minutes.", "A calculation may also rest on runs that weren't added for it."]}}